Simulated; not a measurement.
{"formula": "Ca3Al2N4", "space_group": "C2/c", "property": "self-trapping of a carrier as a small polaron", "of": {"carrier": "electron"}, "method": {"name": "r²SCAN supercell at one k-point, searched from several distortions in PBEsol, with the carrier's self-interaction avoided by taking its energy from an orbital of the distorted, neutral cell and its forces from a run with a twentieth of it, and corrected for the cell's size", "program": "VASP 6.6.1, with our DFT code for the permittivities, and pydefect 0.10.1 for the correction", "known_error": "In 34 cases in oxides and halides, of which only three were free holes, it agreed with measurement on whether a carrier traps itself."}, "notes": ["A starting distortion around a single atom was calculated for Ca, and for no other element.", "Only a few of the crystal's bonds and sites were distorted, so a trap elsewhere isn't ruled out.", "The remaining notes are on the crystal's structure and ground state.", "The gap in r²SCAN is typically 20 to 30% too narrow, by our tests."], "caution": "Some of these results are doubtful; see the notes after them.", "structure": {"cell": {"a": 10.553, "b": 8.23, "c": 5.495, "beta": 92.14}, "sites": [["Ca", "4e", 0, 0.1014, 0.25], ["Ca", "8f", 0.1157, 0.362, 0.546], ["Al", "8f", 0.2047, 0.1187, 0.912], ["N", "8f", 0.1221, 0.319, 0.0194], ["N", "8f", 0.1632, 0.0734, 0.5817]], "relaxed_in": "r²SCAN", "starting_structure": "a measured one from the Crystallography Open Database"}, "values": {"trapping_energy_eV": 0.0}, "ground_state": {"method": "r²SCAN", "program": "our DFT code", "energy_above_hull_meV_per_atom": 0, "magnetic_order": "none"}, "notes_on_the_results": {"notes": ["The supercell has 72 atoms, and its images lie 9.9 Å apart. In that cell, at one mean-value k-point, away from Γ, VASP relaxed three starting distortions with PBEsol, in which none bound the electron, and then the likeliest of them with r²SCAN. In r²SCAN, at that k-point, the undistorted cell's lowest empty orbital is 87% on Ca and 10% on N, counting only what lies within spheres about the atoms, which would miss much of it if it is s-like.", "No self-trapped electron was found. Held on and around one Ca (one with 6 N neighbours), it costs 0.00 eV more than a free electron at the conduction-band bottom, and is on the verge of spreading out. So the trapping energy is given as 0, though that cost is within this method's error. A large polaron, wider than the cell, isn't ruled out.", "Another form of this crystal is 5 meV per atom lower, so this one may be unstable to a distortion that this supercell can't hold."]}, "run_times": {"this_property": ["Our DFT code, r²SCAN single point (18 atoms, 48 k-points): 7 s on 4 vCPUs (AMD EPYC).", "Our DFT code, r²SCAN DFPT Γ-point phonons, permittivity and Born charges with their ground state (18 atoms, 72 k-points, further k-points of its own for the field's response): 33 s on 16 vCPUs (AMD EPYC).", "pydefect, finite-size charge corrections: 3 s on 4 vCPUs (AMD EPYC)."]}}